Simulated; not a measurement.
{"series": "the step X–H + H₂O → X–OH + H₂ (X is the site's own atom), at the dangling bonds in a stack of HfO₂/SiO₂ on Si(001)", "what_changes": "the site", "about": "These values are gathered from the members' own records, and the series may have further members that aren't given here. A pair of members is compared in the methods that have both. The methods disagree on it if two put it in opposite orders, each by more than any stated margin, and it's otherwise too close to tell if one is within that margin. Signs are counted likewise. A percentage is null where the mean size is within the margin. Agreement between methods doesn't show that they're right.", "quantities": [{"quantity": "the barrier from the start, in eV", "methods_and_checks": ["Plane-wave PAW DFT, with waves that fade out about a cutoff of 510 eV and end at 561, the one k-point (¼, ¼, ¼) and 0.01 eV of Gaussian smearing. A learned potential proposed each route, and r²SCAN and HSE06 each relaxed its ends and its elastic band, unless a member's note says otherwise. The other hybrids are single points on HSE06's path, and the other functionals on r²SCAN's. Each member has its own lowest route, so the partner atoms can differ, as well as what the series changes. A route has a start and an end. Each is this route's own local minimum, with the reactants or the products side by side, and their lowest form can lie well under it. Against 10 measured activation energies of H₂'s reaction with dangling bonds and of the H's loss, with zero-point terms, HSE06 was 0.35 eV off on average (16% of their size). That missed our marks, but beat predicting no change between like cases. The others' mean misses were: HISS 0.36 eV (17%), r²SCAN 0.39 eV (18%). At the Si and Ge of a channel, its barriers counted from H₂ in the gas were on average 0.33 eV too low (21%), and its energies to free an H atom 0.48 eV too high (18%). Some of the measured barriers count from H₂ dissolved in the oxide, which could move that first error by 0.1 eV (6%) either way. Those are all in Si, SiGe, SiC or SiO₂, and no other material's, passivant's or step's energy was checked."], "members": [{"member": "a dangling bond on Si, backed by three Si, at H116, 0.6 Å into the Si from interface 4, the lower (001) face of Si under SiO₂", "note": "In HSE06 and r²SCAN the program warned that an end may lie above its minimum, which would make the barrier from it too low. In HSE06 the path passes a well of at least 0.29 eV, so it is more than one step, and only one of its tops was climbed. In HSE06 the path dips at least 0.29 eV under its start on that side of the top, so the barrier from that dip is higher. In r²SCAN the path dips at least 0.14 eV under its start on that side of the top, so the barrier from that dip is higher. In r²SCAN another route's end, with the products placed otherwise, lies 0.20 eV under this one's, so the barrier from there is that much higher.", "HSE06": 1.65, "HISS": 1.82, "r²SCAN": 1.54, "r²SCAN+rVV10": 1.53, "RPBE": 1.48}, {"member": "a dangling bond on Si, backed by two Si and one O, at H102, 0.6 Å into the Si from interface 1, the upper (001) face of Si under SiO₂", "note": "In HSE06 the molecule starts bonded to Hf140, 1.46 eV under the separated parts, so the barrier from the start includes freeing it from there. In r²SCAN another route's end, with the products placed otherwise, lies 0.77 eV under this one's, so the barrier from there is that much higher. An H lies between its bonds at only one of HSE06's and r²SCAN's tops. So r²SCAN's zero-point terms may not suit the hybrids' barriers, and neither the hybrids' rates nor an isotope ratio is given.", "HSE06": 3.34, "HISS": 3.61, "r²SCAN": 3.27, "r²SCAN+rVV10": 3.24, "RPBE": 3.1}, {"member": "a dangling bond on Si, backed by two Si and one O, at H114, 0.5 Å into the Si from interface 4, the lower (001) face of Si under SiO₂", "note": "In HSE06 the molecule starts bonded to Hf266, 1.16 eV under the separated parts, so the barrier from the start includes freeing it from there. In r²SCAN the path passes a well of at least 0.24 eV, so it is more than one step, and only one of its tops was climbed. In r²SCAN another route's end, with the products placed otherwise, lies 0.60 eV under this one's, so the barrier from there is that much higher.", "HSE06": 2.41, "HISS": 2.6, "r²SCAN": 2.41, "r²SCAN+rVV10": 2.43, "RPBE": 2.26}], "agreement": {"margin": 0.05, "all methods": {"on_each_member's_sign": {"agree": 3, "disagree": 0}, "on_each_pair's_order": {"agree": 3, "disagree": 0}}, "HISS against HSE06": {"on_each_member's_sign": {"agree": 3, "disagree": 0}, "on_each_pair's_order": {"agree": 3, "disagree": 0}, "mean_difference": 0.21, "mean_absolute_difference_as_percent_of_the_mean_size": 8.5, "mean_absolute_difference_in_changes_between_members_as_percent_of_their_mean_size": 5.9}, "r²SCAN against HSE06": {"on_each_member's_sign": {"agree": 3, "disagree": 0}, "on_each_pair's_order": {"agree": 3, "disagree": 0}, "mean_difference": -0.06, "mean_absolute_difference_as_percent_of_the_mean_size": 2.4, "mean_absolute_difference_in_changes_between_members_as_percent_of_their_mean_size": 6.5}, "r²SCAN+rVV10 against HSE06": {"on_each_member's_sign": {"agree": 3, "disagree": 0}, "on_each_pair's_order": {"agree": 3, "disagree": 0}, "mean_difference": -0.0667, "mean_absolute_difference_as_percent_of_the_mean_size": 3.2, "mean_absolute_difference_in_changes_between_members_as_percent_of_their_mean_size": 8.3}, "RPBE against HSE06": {"on_each_member's_sign": {"agree": 3, "disagree": 0}, "on_each_pair's_order": {"agree": 3, "disagree": 0}, "mean_difference": -0.187, "mean_absolute_difference_as_percent_of_the_mean_size": 7.6, "mean_absolute_difference_in_changes_between_members_as_percent_of_their_mean_size": 5.3}}}, {"quantity": "the reverse barrier, in eV", "methods_and_checks": ["Plane-wave PAW DFT, with waves that fade out about a cutoff of 510 eV and end at 561, the one k-point (¼, ¼, ¼) and 0.01 eV of Gaussian smearing. A learned potential proposed each route, and r²SCAN and HSE06 each relaxed its ends and its elastic band, unless a member's note says otherwise. The other hybrids are single points on HSE06's path, and the other functionals on r²SCAN's. Each member has its own lowest route, so the partner atoms can differ, as well as what the series changes. A route has a start and an end. Each is this route's own local minimum, with the reactants or the products side by side, and their lowest form can lie well under it. Against 10 measured activation energies of H₂'s reaction with dangling bonds and of the H's loss, with zero-point terms, HSE06 was 0.35 eV off on average (16% of their size). That missed our marks, but beat predicting no change between like cases. The others' mean misses were: HISS 0.36 eV (17%), r²SCAN 0.39 eV (18%). At the Si and Ge of a channel, its barriers counted from H₂ in the gas were on average 0.33 eV too low (21%), and its energies to free an H atom 0.48 eV too high (18%). Some of the measured barriers count from H₂ dissolved in the oxide, which could move that first error by 0.1 eV (6%) either way. Those are all in Si, SiGe, SiC or SiO₂, and no other material's, passivant's or step's energy was checked."], "members": [{"member": "a dangling bond on Si, backed by three Si, at H116, 0.6 Å into the Si from interface 4, the lower (001) face of Si under SiO₂", "note": "In HSE06 and r²SCAN the program warned that an end may lie above its minimum, which would make the barrier from it too low. In HSE06 the path passes a well of at least 0.29 eV, so it is more than one step, and only one of its tops was climbed. In HSE06 the path dips at least 0.29 eV under its start on that side of the top, so the barrier from that dip is higher. In r²SCAN the path dips at least 0.14 eV under its start on that side of the top, so the barrier from that dip is higher. In r²SCAN another route's end, with the products placed otherwise, lies 0.20 eV under this one's, so the barrier from there is that much higher.", "HSE06": 1.71, "HISS": 1.9, "r²SCAN": 1.71, "r²SCAN+rVV10": 1.7, "RPBE": 1.55}, {"member": "a dangling bond on Si, backed by two Si and one O, at H102, 0.6 Å into the Si from interface 1, the upper (001) face of Si under SiO₂", "note": "In HSE06 the molecule starts bonded to Hf140, 1.46 eV under the separated parts, so the barrier from the start includes freeing it from there. In r²SCAN another route's end, with the products placed otherwise, lies 0.77 eV under this one's, so the barrier from there is that much higher. An H lies between its bonds at only one of HSE06's and r²SCAN's tops. So r²SCAN's zero-point terms may not suit the hybrids' barriers, and neither the hybrids' rates nor an isotope ratio is given.", "HSE06": 1.48, "HISS": 1.69, "r²SCAN": 1.44, "r²SCAN+rVV10": 1.4, "RPBE": 1.23}, {"member": "a dangling bond on Si, backed by two Si and one O, at H114, 0.5 Å into the Si from interface 4, the lower (001) face of Si under SiO₂", "note": "In HSE06 the molecule starts bonded to Hf266, 1.16 eV under the separated parts, so the barrier from the start includes freeing it from there. In r²SCAN the path passes a well of at least 0.24 eV, so it is more than one step, and only one of its tops was climbed. In r²SCAN another route's end, with the products placed otherwise, lies 0.60 eV under this one's, so the barrier from there is that much higher.", "HSE06": 1.4, "HISS": 1.53, "r²SCAN": 1.41, "r²SCAN+rVV10": 1.4, "RPBE": 1.33}], "agreement": {"margin": 0.05, "all methods": {"on_each_member's_sign": {"agree": 3, "disagree": 0}, "on_each_pair's_order": {"agree": 2, "disagree": 1}}, "HISS against HSE06": {"on_each_member's_sign": {"agree": 3, "disagree": 0}, "on_each_pair's_order": {"agree": 3, "disagree": 0}, "mean_difference": 0.177, "mean_absolute_difference_as_percent_of_the_mean_size": 11.5, "mean_absolute_difference_in_changes_between_members_as_percent_of_their_mean_size": 25.8}, "r²SCAN against HSE06": {"on_each_member's_sign": {"agree": 3, "disagree": 0}, "on_each_pair's_order": {"agree": 2, "disagree": 0, "too_close_to_tell": 1}, "mean_difference": -0.01, "mean_absolute_difference_as_percent_of_the_mean_size": 1.1, "mean_absolute_difference_in_changes_between_members_as_percent_of_their_mean_size": 16.1}, "r²SCAN+rVV10 against HSE06": {"on_each_member's_sign": {"agree": 3, "disagree": 0}, "on_each_pair's_order": {"agree": 2, "disagree": 0, "too_close_to_tell": 1}, "mean_difference": -0.03, "mean_absolute_difference_as_percent_of_the_mean_size": 2.0, "mean_absolute_difference_in_changes_between_members_as_percent_of_their_mean_size": 25.8}, "RPBE against HSE06": {"on_each_member's_sign": {"agree": 3, "disagree": 0}, "on_each_pair's_order": {"agree": 2, "disagree": 1}, "mean_difference": -0.16, "mean_absolute_difference_as_percent_of_the_mean_size": 10.5, "mean_absolute_difference_in_changes_between_members_as_percent_of_their_mean_size": 58.1}}}, {"quantity": "the reaction energy, in eV", "methods_and_checks": ["Plane-wave PAW DFT, with waves that fade out about a cutoff of 510 eV and end at 561, the one k-point (¼, ¼, ¼) and 0.01 eV of Gaussian smearing. A learned potential proposed each route, and r²SCAN and HSE06 each relaxed its ends and its elastic band, unless a member's note says otherwise. The other hybrids are single points on HSE06's path, and the other functionals on r²SCAN's. Each member has its own lowest route, so the partner atoms can differ, as well as what the series changes. A route has a start and an end. Each is this route's own local minimum, with the reactants or the products side by side, and their lowest form can lie well under it. Against 10 measured activation energies of H₂'s reaction with dangling bonds and of the H's loss, with zero-point terms, HSE06 was 0.35 eV off on average (16% of their size). That missed our marks, but beat predicting no change between like cases. The others' mean misses were: HISS 0.36 eV (17%), r²SCAN 0.39 eV (18%). At the Si and Ge of a channel, its barriers counted from H₂ in the gas were on average 0.33 eV too low (21%), and its energies to free an H atom 0.48 eV too high (18%). Some of the measured barriers count from H₂ dissolved in the oxide, which could move that first error by 0.1 eV (6%) either way. Those are all in Si, SiGe, SiC or SiO₂, and no other material's, passivant's or step's energy was checked."], "members": [{"member": "a dangling bond on Si, backed by three Si, at H116, 0.6 Å into the Si from interface 4, the lower (001) face of Si under SiO₂", "note": "In HSE06 and r²SCAN the program warned that an end may lie above its minimum, which would make the barrier from it too low. In HSE06 the path passes a well of at least 0.29 eV, so it is more than one step, and only one of its tops was climbed. In HSE06 the path dips at least 0.29 eV under its start on that side of the top, so the barrier from that dip is higher. In r²SCAN the path dips at least 0.14 eV under its start on that side of the top, so the barrier from that dip is higher. In r²SCAN another route's end, with the products placed otherwise, lies 0.20 eV under this one's, so the barrier from there is that much higher.", "HSE06": -0.06, "HISS": -0.09, "r²SCAN": -0.16, "r²SCAN+rVV10": -0.17, "RPBE": -0.07}, {"member": "a dangling bond on Si, backed by two Si and one O, at H102, 0.6 Å into the Si from interface 1, the upper (001) face of Si under SiO₂", "note": "In HSE06 the molecule starts bonded to Hf140, 1.46 eV under the separated parts, so the barrier from the start includes freeing it from there. In r²SCAN another route's end, with the products placed otherwise, lies 0.77 eV under this one's, so the barrier from there is that much higher. An H lies between its bonds at only one of HSE06's and r²SCAN's tops. So r²SCAN's zero-point terms may not suit the hybrids' barriers, and neither the hybrids' rates nor an isotope ratio is given.", "HSE06": 1.85, "HISS": 1.92, "r²SCAN": 1.83, "r²SCAN+rVV10": 1.84, "RPBE": 1.87}, {"member": "a dangling bond on Si, backed by two Si and one O, at H114, 0.5 Å into the Si from interface 4, the lower (001) face of Si under SiO₂", "note": "In HSE06 the molecule starts bonded to Hf266, 1.16 eV under the separated parts, so the barrier from the start includes freeing it from there. In r²SCAN the path passes a well of at least 0.24 eV, so it is more than one step, and only one of its tops was climbed. In r²SCAN another route's end, with the products placed otherwise, lies 0.60 eV under this one's, so the barrier from there is that much higher.", "HSE06": 1.01, "HISS": 1.06, "r²SCAN": 1.0, "r²SCAN+rVV10": 1.03, "RPBE": 0.93}], "agreement": {"margin": 0.05, "all methods": {"on_each_member's_sign": {"agree": 3, "disagree": 0}, "on_each_pair's_order": {"agree": 3, "disagree": 0}}, "HISS against HSE06": {"on_each_member's_sign": {"agree": 3, "disagree": 0}, "on_each_pair's_order": {"agree": 3, "disagree": 0}, "mean_difference": 0.03, "mean_absolute_difference_as_percent_of_the_mean_size": 5.1, "mean_absolute_difference_in_changes_between_members_as_percent_of_their_mean_size": 5.2}, "r²SCAN against HSE06": {"on_each_member's_sign": {"agree": 3, "disagree": 0}, "on_each_pair's_order": {"agree": 3, "disagree": 0}, "mean_difference": -0.0433, "mean_absolute_difference_as_percent_of_the_mean_size": 4.5, "mean_absolute_difference_in_changes_between_members_as_percent_of_their_mean_size": 4.7}, "r²SCAN+rVV10 against HSE06": {"on_each_member's_sign": {"agree": 3, "disagree": 0}, "on_each_pair's_order": {"agree": 3, "disagree": 0}, "mean_difference": -0.0333, "mean_absolute_difference_as_percent_of_the_mean_size": 4.8, "mean_absolute_difference_in_changes_between_members_as_percent_of_their_mean_size": 6.8}, "RPBE against HSE06": {"on_each_member's_sign": {"agree": 3, "disagree": 0}, "on_each_pair's_order": {"agree": 3, "disagree": 0}, "mean_difference": -0.0233, "mean_absolute_difference_as_percent_of_the_mean_size": 3.8, "mean_absolute_difference_in_changes_between_members_as_percent_of_their_mean_size": 5.2}}}, {"quantity": "the top's height over the separated reactants, with the site neutral, any molecule in the gas and any carrier at the band edge of Si, in eV", "methods_and_checks": ["Plane-wave PAW DFT, with waves that fade out about a cutoff of 510 eV and end at 561, the one k-point (¼, ¼, ¼) and 0.01 eV of Gaussian smearing. A learned potential proposed each route, and r²SCAN and HSE06 each relaxed its ends and its elastic band, unless a member's note says otherwise. The other hybrids are single points on HSE06's path, and the other functionals on r²SCAN's. Each member has its own lowest route, so the partner atoms can differ, as well as what the series changes. A route has a start and an end. Each is this route's own local minimum, with the reactants or the products side by side, and their lowest form can lie well under it. Against 10 measured activation energies of H₂'s reaction with dangling bonds and of the H's loss, with zero-point terms, HSE06 was 0.35 eV off on average (16% of their size). That missed our marks, but beat predicting no change between like cases. The others' mean misses were: HISS 0.36 eV (17%), r²SCAN 0.39 eV (18%). At the Si and Ge of a channel, its barriers counted from H₂ in the gas were on average 0.33 eV too low (21%), and its energies to free an H atom 0.48 eV too high (18%). Some of the measured barriers count from H₂ dissolved in the oxide, which could move that first error by 0.1 eV (6%) either way. Those are all in Si, SiGe, SiC or SiO₂, and no other material's, passivant's or step's energy was checked."], "members": [{"member": "a dangling bond on Si, backed by three Si, at H116, 0.6 Å into the Si from interface 4, the lower (001) face of Si under SiO₂", "note": "In HSE06 and r²SCAN the program warned that an end may lie above its minimum, which would make the barrier from it too low. In HSE06 the path passes a well of at least 0.29 eV, so it is more than one step, and only one of its tops was climbed. In HSE06 the path dips at least 0.29 eV under its start on that side of the top, so the barrier from that dip is higher. In r²SCAN the path dips at least 0.14 eV under its start on that side of the top, so the barrier from that dip is higher. In r²SCAN another route's end, with the products placed otherwise, lies 0.20 eV under this one's, so the barrier from there is that much higher.", "HSE06": 2.08, "HISS": 2.2, "r²SCAN": 1.77, "r²SCAN+rVV10": 1.54, "RPBE": 2.38}, {"member": "a dangling bond on Si, backed by two Si and one O, at H102, 0.6 Å into the Si from interface 1, the upper (001) face of Si under SiO₂", "note": "In HSE06 the molecule starts bonded to Hf140, 1.46 eV under the separated parts, so the barrier from the start includes freeing it from there. In r²SCAN another route's end, with the products placed otherwise, lies 0.77 eV under this one's, so the barrier from there is that much higher. An H lies between its bonds at only one of HSE06's and r²SCAN's tops. So r²SCAN's zero-point terms may not suit the hybrids' barriers, and neither the hybrids' rates nor an isotope ratio is given.", "HSE06": 1.88, "HISS": 2.02, "r²SCAN": 1.63, "r²SCAN+rVV10": 1.39, "RPBE": 2.12}, {"member": "a dangling bond on Si, backed by two Si and one O, at H114, 0.5 Å into the Si from interface 4, the lower (001) face of Si under SiO₂", "note": "In HSE06 the molecule starts bonded to Hf266, 1.16 eV under the separated parts, so the barrier from the start includes freeing it from there. In r²SCAN the path passes a well of at least 0.24 eV, so it is more than one step, and only one of its tops was climbed. In r²SCAN another route's end, with the products placed otherwise, lies 0.60 eV under this one's, so the barrier from there is that much higher.", "HSE06": 1.25, "HISS": 1.3, "r²SCAN": 1.05, "r²SCAN+rVV10": 0.85, "RPBE": 1.59}], "agreement": {"margin": 0.05, "all methods": {"on_each_member's_sign": {"agree": 3, "disagree": 0}, "on_each_pair's_order": {"agree": 3, "disagree": 0}}, "HISS against HSE06": {"on_each_member's_sign": {"agree": 3, "disagree": 0}, "on_each_pair's_order": {"agree": 3, "disagree": 0}, "mean_difference": 0.103, "mean_absolute_difference_as_percent_of_the_mean_size": 6.0, "mean_absolute_difference_in_changes_between_members_as_percent_of_their_mean_size": 10.8}, "r²SCAN against HSE06": {"on_each_member's_sign": {"agree": 3, "disagree": 0}, "on_each_pair's_order": {"agree": 3, "disagree": 0}, "mean_difference": -0.253, "mean_absolute_difference_as_percent_of_the_mean_size": 14.6, "mean_absolute_difference_in_changes_between_members_as_percent_of_their_mean_size": 13.3}, "r²SCAN+rVV10 against HSE06": {"on_each_member's_sign": {"agree": 3, "disagree": 0}, "on_each_pair's_order": {"agree": 3, "disagree": 0}, "mean_difference": -0.477, "mean_absolute_difference_as_percent_of_the_mean_size": 27.4, "mean_absolute_difference_in_changes_between_members_as_percent_of_their_mean_size": 16.9}, "RPBE against HSE06": {"on_each_member's_sign": {"agree": 3, "disagree": 0}, "on_each_pair's_order": {"agree": 3, "disagree": 0}, "mean_difference": 0.293, "mean_absolute_difference_as_percent_of_the_mean_size": 16.9, "mean_absolute_difference_in_changes_between_members_as_percent_of_their_mean_size": 12.0}}}]}